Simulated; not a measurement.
{"film": "amorphous In–W oxide (In:W = 14:1)", "defect": "an oxygen vacancy", "series": "Oxygen vacancies in amorphous In–W oxide (In:W = 14:1), from site to site", "method": "Plane-wave PAW DFT in our DFT code, at the one k-point (¼, ¼, ¼) and at the film's own fixed lattice. r²SCAN found the structures, with the middle of a smooth cutoff at 330 eV in the searches and then at 540 eV. HSE06, DD-PBE0 and HISS are single points at those structures, at 510 eV. DD-PBE0 has 1/ε∞ = 0.24 of exact exchange, by the film's calculated ε∞, and HISS is a double range-separated hybrid. An even number of electrons was relaxed without spin, and then tested for a lower magnetic state in r²SCAN, but in the hybrids' single points only at saddles with a narrow gap, and where W has about a fifth or more of r²SCAN's highest filled level. \"HSE06, relaxed\" is no single point, but has each structure converged again in HSE06. At each charge DFT relaxed starting structures about the site, and for a full shell that stayed there a learned potential proposed more. The lowest form at the site was taken, which needn't be the lowest in the cell. Where hops were searched, it then settled, step by step, into any lower minimum that it reaches with its electrons kept, either over less than 0.2 eV or, if that minimum is no hop away, by a way no higher than its lowest hop. Values are for the settled form unless they say otherwise. No search was made for single electrons on one or two W ions, which r²SCAN may not hold. A vacancy lies at that O site of the perfect film which is left over when all O are matched to those by the least movement, so it can move while trapped electrons stay on some of the same metals. An ionised one often settles at another site, and its main level then includes that move. Annealing, which wasn't done, would let an ionised one find lower sites and the glass close up further about it, and so raise its levels. Where no other start held two electrons, some moved metals or an O by 1 to 3 Å to make room for them, and how fast such a form arises is unknown. A formation energy has the Fermi level at the conduction edge, counts O from ½O₂ and H from ½H₂ at rest, and has Kumagai and Oba's correction for a charge's images. A level (q/q′) is the Fermi level at which those charges tie. Levels are counted from the same method's conduction edge in the perfect cell, with its atoms at rest, so a negative one is in the gap and a positive one in the band. That edge is at Γ, from a 2×2×2 mesh. Electrons that spread over more than a quarter of the atoms are the band's, and give no value. Atoms' shares and charges, lengths and harmonic wavenumbers are r²SCAN's. A free energy adds the ideal gas and three modes for each atom that comes or goes, and no other change in the film's vibrations or edges. To see whether the glass itself had relaxed, each full shell's form was undone, with any missing O put back in the best of up to 25 holes. A form one hop away wasn't, and may include such a gain. It's the end of one of the lowest few hops, and others may end lower. A metal counts as bonded to O and to H within 2.65 and 2.45 Å for In and 2.55 and 2.25 Å for W. A bond to O is broken or made if it passes that by 0.15 Å on both sides. Coordinates are in Å from the O, the vacant site, the H or the middle of two H.", "film's_making": "The film is modelled by 6 cubic and periodic cells of 156 atoms, with no surface and no hydrogen of their own. They're fully oxidised (In at +3, W at +6), so no cation dopes them, and they have no carriers. A learned potential cooled each from a melt, at 30 K/ps from 1,900 to 700 K, at no pressure. Its cations began mixed at random, and cells so small can't show whether they would separate. 1 more of this film's cells was dropped for beginning to crystallise. r²SCAN relaxed the cells to zero pressure, though a cube keeps a shear stress, mostly of 1 to 2 GPa, and aged them: it put a vacancy (neutral, and +2) or a proton at each O, or a hydride beside each metal atom, relaxed, undid that and relaxed again, and kept forms that were over 0.04 eV lower with no O–O or metal–metal bond. A wider search can still find lower ones. A sputtered or ALD film isn't made so, and its structure may differ.", "known_errors": "A random sample of defects was repeated, across some tens of amorphous oxides of In or Sn with various other cations. At the same structures, 34 r²SCAN levels differed in VASP by 0.03 eV, and 70 formation energies by 0.05 (root mean squares; 2 and 4% of the gap). From each method's conduction edge, 136 levels lay on average 0.53 eV higher in r²SCAN than in the RPA with G₀W₀'s edge, and 0.38 higher in HSE06 (20 and 14% of G₀W₀'s gap). DD-PBE0's and HISS's differed from the RPA's by 2 and 4% of it (root mean squares), though their gaps are 19 and 23% wider. None of those was a one-electron level, or that of a hydroxyl's own search. The following tests are of the same methods in amorphous In–Ga–Zn oxides, and not in this film. At 34 sites r²SCAN's search was repeated with twice the effort and another seed. Of their 60 forms, 49 kept their energy within 0.05 eV. Seven came out lower, by up to 0.4 eV (about 30% of r²SCAN's gap), and four higher, by up to 0.75. Forms in five compositions were relaxed again in cells eight times as large, in r²SCAN at the lower cutoff and with no new search. Some bare vacancies then gave their electrons to the band, and fell by 0.4 to 1.5 eV (30% of r²SCAN's gap or more), so the small cell can hold forms that a film wouldn't. They were all three neutral ones whose filled level lay within 0.3 eV of the conduction edge, three of 13 from there to 0.7, and seven of nine at +1 within 0.6, but none of 13 deeper forms. With electrons kept at the defect, 39 levels moved by 0.05 eV (root mean square; 4% of that gap), and 81 formation energies by 0.06, but 20 others, in which more than five atoms move over 0.5 Å, by 0.18 (15%). Where the ionised vacancy barely stays at its site, how far it settles depends on the search. ", "lab_check": "Nothing that this method gives for defects in this film has been checked against measurements. Against six measured amorphous oxides with Sn or Mg, HSE06's gaps were on average 31% too narrow, and HISS's and DD-PBE0's 12 and 15% off (root mean squares). What follows is of the same method in oxides of In, Ga and Zn alone. We found no measured thermodynamic level or formation energy of this defect in an amorphous film, so those and their trends with composition are unchecked. In crystalline ZnO, each method makes the vacancy deep, with no stable +1 charge, as is observed. Its filled level's depth there was 32% (1.0 eV) less than its absorption peak's energy in HSE06, which misses our bar of 0.8 eV, and 9 to 11% less in DD-PBE0 and HISS. With no bar set, 53 neutral vacancies' filled levels in amorphous InGaZnO₄ were compared with the mean optical depths of states in two sorts of transistor, which were put down to vacancies only by comparison with DFT. On average HSE06's were 17 and 31% too shallow, DD-PBE0's 36 and 13% too deep, and HISS's within 15%. HSE06's gap of amorphous InGaZnO₄ is 21% under measured ones, and DD-PBE0's and HISS's are 8 to 9% over.", "cell": {"atoms": "In56 W4 O96", "side_Å": 12.7, "film's_density_g/cm³": 7.04}, "site": "cell 4, site 98 (In5), an O that was chosen at random, apart from its cell's others", "that_O_in_the_perfect_film": {"its_metals_(and_how_many_O_each_has)": "In at 2.08 Å (5 O), In at 2.18 Å (6 O), In at 2.34 Å (6 O), In at 2.43 Å (6 O), In at 2.56 Å (6 O)", "Bader_charge_e": -1.32, "electron's_potential_energy_over_the_mean_at_O_eV": 0.27, "atoms_within_3.5_Å_xyz": "O 0.00 0.00 0.00; In 0.53 1.79 0.91; In 1.57 -0.23 -1.49; In 1.07 -1.74 1.12; In -1.55 0.98 -1.60; In -2.09 -0.58 1.35; O -2.39 -0.81 -0.78; O 0.95 -2.25 -1.07; O -0.81 0.87 2.41; O -1.14 2.58 -0.09; O 2.78 -0.62 0.30; O -0.29 -0.30 -2.84; O 1.91 1.93 -0.93; O -0.77 -2.09 2.03; In -1.03 -2.13 -1.94"}, "cell's_gap_eV": {"r²SCAN": 1.31, "HSE06": 2.3, "DD-PBE0": 2.9, "HISS": 3.25, "HSE06, relaxed": 2.4}, "calculated_static_permittivity_in_the_correction": 18.3, "charges": [{"charge": "+2", "starting_structures": "26", "film's_change": {"furthest_move": "O by 1.08 Å", "move_over_0.5_Å": "2 O", "bonds_broken": "2 In–O", "bonds_made": "2 In–O"}, "atoms_within_3.5_Å_xyz": "O 1.86 -0.15 0.59; In 0.71 1.67 0.88; In 1.62 -0.24 -1.53; O -2.21 -0.76 -0.71; O -1.00 2.23 -0.23; O -0.71 0.74 2.24; O 0.92 -2.17 -0.90; In 1.05 -1.91 1.36; In -1.65 0.96 -1.88; In -2.21 -0.65 1.44; O -0.19 -0.32 -2.71; O 1.96 1.93 -1.00; In -0.99 -2.21 -1.89; O -0.85 -2.12 2.09", "formation_energy_eV": {"r²SCAN": 2.42, "HSE06": 2.45, "DD-PBE0": 3.0, "HISS": 3.54, "HSE06, relaxed": 2.46}, "of_which_the_images'_correction_in_r²SCAN_eV": 0.3}, {"charge": "+1", "starting_structures": "3, of which 1 gave electrons to the conduction band", "trapped_electrons": {"of_the_highest_filled_level": "In with 3 O has 25% (and gains 0.52 e), In with 5 O has 10% (and gains 0.22 e)", "closest_of_those_metals": "In–In at 2.80 Å, against 3.66 in the perfect film"}, "film's_change": {"furthest_move": "In by 2.18 Å", "move_over_0.5_Å": "6 In and 12 O", "bonds_broken": "14 In–O", "bonds_made": "14 In–O"}, "trapped_electrons'_Kohn–Sham_level_eV": {"r²SCAN": -1.19, "HSE06": -1.85, "DD-PBE0": -2.45, "HISS": -2.6, "HSE06, relaxed": -1.75}, "formation_energy_eV": {"r²SCAN": 3.43, "HSE06": 3.41, "DD-PBE0": 3.69, "HISS": 4.26, "HSE06, relaxed": 3.35}, "of_which_the_images'_correction_in_r²SCAN_eV": 0.1}, {"charge": "0", "starting_structures": "78, of which 58 gave electrons to the conduction band and 4 went to another place or bonding", "trapped_electrons": {"of_the_highest_filled_level": "In with 3 O has 21% (and gains 0.70 e), In with 4 O has 14% (and gains 0.46 e)", "closest_of_those_metals": "In–In at 2.61 Å, against 3.66 in the perfect film"}, "has_settled_at_another_O_site": {"its_metals_(and_how_many_O_each_has)": "In at 2.10 Å (5 O), In at 2.12 Å (5 O), In at 2.25 Å (6 O), In at 2.27 Å (6 O)", "Bader_charge_e": -1.29, "electron's_potential_energy_over_the_mean_at_O_eV": -0.29}, "from_the_chosen_site_Å": 2.83, "film's_change": {"furthest_move": "O by 2.31 Å", "move_over_0.5_Å": "8 O and 4 In", "bonds_broken": "10 In–O", "bonds_made": "12 In–O"}, "atoms_within_3.5_Å_xyz": "In -2.18 0.17 0.32; In 1.76 -0.77 1.12; O 0.88 -2.14 -0.17; O -1.06 0.99 1.84; In 1.60 1.72 0.35; O 0.48 0.01 -2.37; In -0.50 -1.73 -1.93; O -2.35 -0.87 -1.43; O 0.41 -1.80 2.49; O -2.25 -1.56 1.63; O 0.28 3.26 0.22; O -2.56 2.24 -0.18; O 3.24 -0.67 -0.84; In -0.86 -3.11 1.21; O 2.06 2.22 -1.69", "trapped_electrons'_Kohn–Sham_level_eV": {"r²SCAN": -1.09, "HSE06": -1.73, "DD-PBE0": -2.33, "HISS": -2.4}, "formation_energy_eV": {"r²SCAN": 2.39, "HSE06": 2.15, "DD-PBE0": 2.14, "HISS": 2.59}, "formation_energy_at_the_chosen_site,_before_it_settles_eV": {"r²SCAN": 2.71, "HSE06": 2.36, "DD-PBE0": 2.36, "HISS": 2.7, "HSE06, relaxed": 2.28}}], "level_(+2/0)_from_the_conduction_edge_eV": {"r²SCAN": -0.01, "HSE06": -0.15, "DD-PBE0": -0.43, "HISS": -0.48}, "stable_charge_at_the_conduction_edge,_before_any_hop": {"r²SCAN": "0", "HSE06": "0", "DD-PBE0": "0", "HISS": "0"}, "those_methods_agree_on_it": true, "levels_with_every_charge_at_the_chosen_site_eV": {"(+2/0)": {"r²SCAN": 0.15, "HSE06": -0.05, "DD-PBE0": -0.32, "HISS": -0.42, "HSE06, relaxed": -0.09}, "(+2/+1)": {"r²SCAN": 1.01, "HSE06": 0.96, "DD-PBE0": 0.69, "HISS": 0.72, "HSE06, relaxed": 0.89}, "(+1/0)": {"r²SCAN": -0.72, "HSE06": -1.06, "DD-PBE0": -1.33, "HISS": -1.56, "HSE06, relaxed": -1.07}}, "correlation_energy_U_there,_the_second_electron's_level_less_the_first's_eV": {"r²SCAN": -1.73, "HSE06": -2.02, "DD-PBE0": -2.02, "HISS": -2.28, "HSE06, relaxed": -1.96}, "notes": ["At charge +1, the program warns of unconfirmed_state in r²SCAN, HSE06, DD-PBE0, HISS and relaxed HSE06.", "At charge 0, relaxing in HSE06 led to another structure, with a move of 0.5 Å, so that has no value.", "At charge 0, the first starts gave no form, so further ones moved metals or an O by 1 to 3 Å, and how fast this one arises is unknown.", "At charge 0, the film doesn't go back once the defect is undone, but in r²SCAN stays 0.78 eV over where it began."], "note_on_the_runs": "A run of rough relaxations has up to four, with the time of all and the steps of the longest.", "run_times": ["rough r²SCAN relaxations of a search, in our DFT code, 54 runs (155 to 156 atoms): 80 to 3,031 s each on 4 vCPUs (AMD EPYC, Intel Xeon).", "relaxations with a learned potential, and not DFT, 2 runs (155 atoms): 7 s each on one shared H100.", "r²SCAN relaxation and single point, in our DFT code, 6 runs (155 to 156 atoms): 194 to 863 s each on 8 vCPUs (AMD EPYC, Intel Xeon).", "single points in HSE06, DD-PBE0, HISS, with the search for lower states, in our DFT code, 5 runs (155 to 156 atoms): 39 to 197 s each on one H100.", "HSE06 relaxation and single point, in our DFT code, 5 runs (155 to 156 atoms): 23 to 79 s each on one H100.", "the molecule O₂ in each method, in our DFT code (2 atoms): 331 s on 8 vCPUs (AMD EPYC 9755).", "r²SCAN force constants by finite differences, in our DFT code (156 atoms): 221 s on 8 vCPUs (AMD EPYC).", "single points in r²SCAN, HSE06, DD-PBE0, HISS, with the search for lower states, in our DFT code (156 atoms): 114 s on one H100.", "single points in HSE06, with the search for lower states, in our DFT code (156 atoms): 34 s on one H100."]}